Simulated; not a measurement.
{"formula": "LaMo2O7F", "space_group": "P2/c", "property": "large polarons", "method": {"name": "r²SCAN, by Fröhlich's model and Feynman's solution of it, from the band masses, the Born charges and the vibrations at Γ", "program": "dft", "known_error": "In our tests on six simple semiconductors and halides, the electrons' coupling lay within 20% of the value that follows from measurements in five (listed by Devreese, arXiv:cond-mat/0004497) and was half of it in CuCl (whose measured phonon we took from memory), and holes, edges of d or f bands and compounds of Pb, Bi or Po weren't tested."}, "notes": ["Masses are in electron masses, at the polar phonons' energy from each band edge, and α is the Fröhlich coupling. The model leaves out short-range forces, which can trap a carrier whatever its α.", "Here k is in the reciprocal vectors of the cell that is given.", "The remaining notes are on the crystal's structure and ground state.", "In a wide-gap oxide of Ti, V, Nb, Ta, Mo or W, the gap in r²SCAN is typically 0 to 15% below the measured edge of absorption, by our tests."], "structure": {"cell": {"a": 4.573, "b": 6.913, "c": 11.458, "beta": 90.78}, "sites": [["La", "2e", 0, 0.1849, 0.25], ["Mo", "4g", 0.1067, 0.3465, 0.5965], ["O", "2e", 0, 0.5562, 0.25], ["O", "4g", 0.0033, 0.3578, 0.4375], ["O", "4g", 0.0199, 0.106, 0.6252], ["O", "4g", 0.4774, 0.3561, 0.6002], ["F", "2f", 0.5, 0.1943, 0.25]], "relaxed_in": "r²SCAN", "starting_structure": "a guess, made by putting other elements into another crystal's structure, and relaxing or resizing it with learned potentials"}, "values": {"electron_frohlich_coupling": 7.81, "electron_polaron_binding_meV": null, "electron_polaron_mass_m_e": null, "hole_frohlich_coupling": null, "hole_polaron_binding_meV": null, "hole_polaron_mass_m_e": null, "mean_longitudinal_polar_phonon_meV": 49}, "ground_state": {"method": "r²SCAN", "program": "dft", "energy_above_hull_meV_per_atom": 30, "magnetic_order": "none"}, "notes_on_the_results": {"notes": ["ε∞ is 3.52 and ε₀ is 14.5, and 1/ε∞ − 1/ε₀, as a mean over directions, is 0.210. The longitudinal polar modes that screen most lie between 9 and 121 meV. One mean stands for them only roughly.", "Electrons, at the zone-boundary point k = (0.5, 0.5, 0): the conductivity mass is 3.4, and α uses ⟨√m⟩² = 3.9. Summed over the polar modes, α is 7.81, and with a mean phonon of 46 meV the length √(ħ/2mω) is 4.6 Å. The polaron is bound by 434 meV, and its mass is 160. With the band's anisotropy, the coupling adds to the polaron's mass, to first order, as α = 9.91 would in a round band. By direction and band, the masses run from about 1.7 to 29 or more, so one mass stands for them only roughly. The polaron's binding and mass count as no value, since so strongly coupled a carrier may well trap itself and hop, which a large polaron's model doesn't describe. Many carriers would lie further from the edge than the band was followed, so the conductivity mass and the polaron's mass are rough. At 0.69 Å⁻¹ from this edge the band is still within 0.03 eV of it, so these carriers' values are rough.", "Holes, at the zone-boundary point k = (0.5, 0.5, 0): the conductivity mass is 2.1, and α uses ⟨√m⟩² = 2.4. Summed over the polar modes, α is 6.14, and with a mean phonon of 47 meV the length √(ħ/2mω) is 5.8 Å. The polaron is bound by 323 meV, and its mass is 27. With the band's anisotropy, the coupling adds to the polaron's mass, to first order, as α = 7.83 would in a round band. By direction and band, the masses run from about 1.1 to 15 or more, so one mass stands for them only roughly. The polaron's binding and mass are unsure, since so strongly coupled a carrier may well trap itself and hop, which a large polaron's model doesn't describe. The conductivity mass and the polaron's mass are unsure, since they depend on how the band is interpolated and averaged between the calculated directions. None of these numbers for the holes counts as a value, since in r²SCAN another valley at the zone-boundary point k = (0, 0.5, 0), or a flat stretch of the band, lies within 0.05 eV of their edge, and the model leaves that out.", "Each band within 0.12 eV of an edge is calculated out to 0.4 Å⁻¹ from it, and interpolated smoothly between the calculated directions. The conductivity mass is from the carriers' mean squared speed in those bands, by Boltzmann's weights. Their kT is set to two fifths of the phonons' energy, so that a parabolic band's current would be carried at that energy.", "For the coupling and the range of masses, a band is taken as a parabola in each direction, which understates α and the polaron's mass where it flattens further out. Where it doesn't reach the phonons' energy, the parabola is fitted where it comes nearest to that, and is rough. In the coupling, a split-off band counts by its Boltzmann factor at 300 K, or is left out if it's over 0.04 eV away and flat in some direction. A polaron's mass is the conductivity mass times the factor that Feynman's whole solution gives for the ellipsoid that best fits its band."]}, "run_times": {"this_property": ["r²SCAN DFPT Γ-point phonons, permittivity and Born charges with their ground state (22 atoms, 30 k-points, further k-points of its own for the field's response): 42 s on 16 vCPUs (AMD EPYC).", "r²SCAN single point with band energies, 6 runs (22 atoms, 30 k-points): from 5 s (bands at 32 k-points) to 19 s (bands at 105 k-points) on 16 vCPUs, summing to 57 s.", "r²SCAN single point with band energies (22 atoms, 30 k-points, bands at 1 k-point): 23 s on 4 vCPUs (Intel Xeon).", "Together these used 28 vCPU-minutes."]}}